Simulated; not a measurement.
{"material": "amorphous SiO₂/largely crystalline HfO₂ with an oxide layer of 75% Pr and 25% Gd", "family": "dipole layers between amorphous silica and largely crystalline hafnia", "design": {"dopant": "Pr", "codopant": "Gd", "share": 25}, "added_cations_1e14_per_cm2": {"Gd": 1.81, "Pr": 5.44}, "method": "Learned potentials made this structure. NEP89 quenched the two films, and PET-MAD relaxed them, and then, with every mass set to 25 u, melted the middle of the stack at 5000 K, held it at 3200 K for 4.5 ps, cooled it to 1400 K in 9 ps and then to 100 K, and relaxed it. r²SCAN in VASP at 420 eV (PAW, Γ point, dipole correction) then relaxed it for up to 12 steps, towards 0.12 eV/Å. Atoms tagged 0 stayed where the potentials put them, and those tagged 2 moved as one body. A threshold shift is the vacuum step of a blank, which is the same stack with a layer of HfO₂, less this stack's. The learned potential is poor for open 4f shells, so it melted Y in place of Gd, and only the DFT relaxation tells the two apart. There Gd is trivalent, with its 4f electrons held in the core, so their levels are left out of the gap. The learned potential is poor for open 4f shells, so it melted La in place of Pr, and only the DFT relaxation tells the two apart. There Pr is trivalent, with its 4f electrons held in the core, so their levels are left out of the gap. Our DFT code has no PAW file of Eu, Gd or Yb with 4f in the core, so VASP calculated these cells. The undoped ones are our DFT code's.", "check_against_measurements": "This method missed its check: for six elements, differences between mean shifts were 0.32 V off, where 0.25 was allowed and predicting no change gives 0.44. That supports a large change's direction, and not its size. The other quantities are unchecked. Measured with Gd alone, in other stacks: about −0.35 V from a cap of unknown dose, though +0.11 V without the gate's silicon overlayer (Caraveo-Frescas et al., Applied Physics Letters, 2012). No measured shift was compared for Pr.", "limits": "There is no silicon channel, gate metal or fixed charge, and the layer was put at the interface by hand. The potentials have no explicit long-range electrostatics. PET-MAD's energies favour large dipoles more than r²SCAN's do, so it probably exaggerates differences between layers. The slab's free faces can set its gap. The melt's height is fixed by an assumed volume for each oxide, which the added thickness mostly repeats.", "note": "This is one small glass. Its step scatters from glass to glass by 0.6 to 1.2 V, depending on the layer, so only the mean of many is a prediction. A state's shares are of its weight inside VASP's PAW spheres, and another division would give other shares.", "caution": "Some of these results are doubtful; see the notes after them.", "zero_of_the_shifts": "The blank only adds HfO₂ to HfO₂, which should shift nothing, yet its vacuum step lies 0.26 ± 0.05 V from that of the stack with no layer, for an unknown cause. So the zero of these shifts is unsure by about that much, and those from the blank were mostly more negative than the measured ones.", "threshold_shift_of_all_cells_V": {"mean": -0.551, "standard_error": 0.065, "cells": 128, "mean_from_the_stack_with_no_layer": -0.287}, "r2SCAN": {"vacuum_step_hafnia_less_silica_eV": -0.24, "slab_gap_eV": 3.985, "highest_filled_state_shares": {"O": 0.93, "Si": 0.0, "Hf": 0.05, "Pr": 0.02, "Gd": 0.01}, "lowest_empty_state_shares": {"O": 0.49, "Si": 0.24, "Hf": 0.04, "Pr": 0.1, "Gd": 0.13}, "threshold_shift_V": -1.111, "largest_force_left_eV_per_angstrom": 0.192, "dopants": {"Gd": {"effective_coordination_number": 4.07, "oxygen_bond_angstrom": 2.168, "share_of_its_oxygens_on_Si": 0.56, "share_of_its_oxygens_on_Hf": 0.33}, "Pr": {"effective_coordination_number": 5.71, "oxygen_bond_angstrom": 2.444, "share_of_its_oxygens_on_Si": 0.31, "share_of_its_oxygens_on_Hf": 0.77}}, "Si_O_Si_bridges": 42, "oxygens_on_one_Si": 12, "O_O_bonds": 0}, "structure_from_the_learned_potentials": {"cell_angstrom": [10.5, 10.5, 29.0], "elements": "O O O O Si O O Si O Si O Si O O O O O Si Si O O Si Si Si O Si O O O Si O O O Si Si O O O Si O Si O O Si O Si O O Si O O O O O Si O O O O O O Si O Si Si O O O Si O O Si O O Hf O O O O O Hf O Hf Hf O O O Hf Hf O Hf Hf O O Hf Hf O O O O O O O O O Hf O O Hf Hf O O O O O O O Hf O O O Hf Hf Hf O Hf Hf O O O Hf O O O Hf O O O Hf O Hf O Hf O O Pr O O O Pr O O Pr Pr Gd O O O Pr Pr O O O Gd", "tags": "11101010110011101010101001111111010100000111000000000001100111001111000111221212221211212222211111112212122121221211212111211122221221122111212211111111111111111111", "positions_angstrom": [[1.793, 6.857, 9.521], [8.135, 8.146, 9.781], [9.859, 1.846, 12.167], [5.884, 2.443, 5.428], [3.186, 0.229, 13.448], [0.564, 1.267, 5.343], [4.199, 7.498, 12.714], [8.22, 1.629, 8.228], [5.864, 5.589, 11.949], [2.292, 5.463, 10.11], [4.979, 0.571, 7.193], [3.121, 4.092, 7.611], [4.131, 0.464, 12.104], [0.253, 8.827, 9.795], [9.82, 6.682, 11.266], [8.508, 2.124, 5.188], [9.179, 9.042, 12.089], [9.2, 8.319, 5.805], [1.566, 8.329, 8.939], [8.0, 7.351, 5.199], [5.482, 0.649, 9.875], [5.835, 0.018, 8.446], [2.931, 7.815, 13.712], [1.862, 1.843, 8.705], [3.276, 1.653, 5.559], [4.358, 8.039, 8.875], [8.436, 1.868, 9.832], [3.278, 4.811, 9.026], [2.416, 9.286, 13.276], [9.848, 5.373, 10.277], [3.16, 5.528, 11.457], [9.01, 5.87, 8.976], [7.012, 6.582, 7.476], [4.556, 6.409, 11.579], [3.934, 6.487, 6.098], [3.051, 8.988, 9.203], [9.583, 1.3, 7.425], [5.411, 6.386, 5.404], [4.66, 1.943, 6.378], [0.157, 7.94, 5.156], [6.974, 6.236, 5.875], [2.179, 1.446, 13.519], [3.039, 1.624, 9.788], [9.793, 2.396, 10.67], [1.915, 0.639, 7.614], [9.534, 1.0, 5.821], [1.792, 3.168, 7.743], [2.84, 7.321, 5.239], [8.152, 7.243, 8.436], [7.395, 0.229, 8.04], [2.162, 9.77, 5.353], [4.149, 7.168, 7.539], [7.429, 4.682, 5.557], [3.195, 5.057, 6.323], [1.643, 8.293, 5.736], [4.971, 2.814, 11.151], [4.749, 7.128, 10.132], [9.048, 9.944, 5.554], [7.467, 2.858, 7.47], [7.134, 10.036, 15.016], [5.872, 2.791, 17.866], [4.335, 1.415, 10.774], [4.41, 3.12, 7.467], [1.981, 0.748, 5.968], [4.678, 3.552, 17.058], [0.524, 2.028, 9.684], [5.647, 8.934, 8.533], [7.154, 2.658, 13.377], [7.337, 3.072, 5.862], [9.196, 7.953, 7.408], [1.437, 8.235, 7.333], [9.497, 8.262, 10.748], [0.915, 6.599, 16.523], [1.055, 1.198, 16.407], [2.25, 0.553, 23.416], [0.498, 6.951, 23.84], [3.656, 2.466, 16.445], [2.253, 9.799, 21.832], [7.568, 8.487, 20.133], [5.751, 9.807, 21.828], [9.249, 0.554, 23.414], [5.75, 7.28, 22.029], [0.338, 1.942, 18.216], [5.75, 0.556, 23.413], [5.784, 7.56, 18.189], [8.956, 1.387, 15.126], [5.75, 2.03, 22.023], [8.712, 9.989, 16.322], [7.501, 8.393, 22.312], [7.501, 4.511, 23.785], [5.75, 5.806, 23.417], [0.502, 3.139, 22.314], [4.001, 4.51, 23.789], [1.315, 3.817, 17.706], [8.91, 10.136, 19.568], [10.305, 4.9, 16.744], [1.701, 6.764, 13.724], [9.766, 6.094, 18.53], [4.116, 8.386, 20.195], [3.896, 0.023, 14.927], [0.5, 4.509, 23.785], [9.251, 7.275, 22.019], [0.29, 0.573, 19.798], [7.503, 6.953, 23.839], [8.071, 7.684, 16.206], [7.501, 3.143, 22.311], [2.25, 7.272, 22.026], [9.638, 8.73, 18.16], [3.999, 8.391, 22.316], [0.944, 7.605, 18.46], [7.501, 9.761, 23.787], [0.499, 9.758, 23.783], [0.409, 3.427, 20.086], [2.25, 2.022, 22.024], [7.06, 0.587, 19.83], [4.358, 0.573, 19.959], [3.998, 6.952, 23.844], [8.898, 4.48, 19.656], [9.251, 2.025, 22.025], [0.766, 8.541, 20.222], [2.133, 6.128, 19.284], [2.266, 4.198, 19.453], [4.0, 3.142, 22.314], [7.923, 7.452, 18.195], [3.614, 7.57, 15.183], [2.241, 10.236, 19.786], [2.25, 5.802, 23.418], [5.75, 4.558, 21.83], [4.0, 1.702, 23.84], [4.002, 9.76, 23.789], [5.715, 2.076, 19.76], [7.499, 1.704, 23.838], [9.248, 9.802, 21.829], [4.075, 3.4, 20.205], [5.651, 9.517, 19.356], [9.251, 4.552, 21.828], [0.5, 1.7, 23.843], [10.017, 9.305, 14.993], [3.02, 0.621, 16.767], [2.338, 1.45, 18.646], [9.25, 5.805, 23.412], [7.448, 3.194, 20.238], [0.501, 8.388, 22.311], [2.252, 4.551, 21.833], [5.277, 4.369, 15.797], [7.434, 3.239, 15.628], [0.851, 4.731, 10.242], [8.815, 5.019, 15.446], [9.134, 3.995, 10.846], [5.051, 6.062, 19.741], [9.156, 0.83, 17.872], [2.082, 9.27, 18.009], [8.024, 0.455, 13.133], [2.794, 5.335, 15.512], [6.758, 3.73, 11.625], [7.344, 5.701, 19.237], [4.638, 10.131, 17.586], [9.225, 3.496, 17.89], [9.906, 7.314, 14.298], [5.557, 8.692, 15.993], [0.861, 4.133, 15.114], [7.291, 9.521, 17.857], [3.876, 4.666, 17.948], [0.445, 2.106, 14.423]]}, "structure_after_r2SCAN": {"cell_angstrom": [10.5, 10.5, 29.0], "elements": "O O O O Si O O Si O Si O Si O O O O O Si Si O O Si Si Si O Si O O O Si O O O Si Si O O O Si O Si O O Si O Si O O Si O O O O O Si O O O O O O Si O Si Si O O O Si O O Si O O Hf O O O O O Hf O Hf Hf O O O Hf Hf O Hf Hf O O Hf Hf O O O O O O O O O Hf O O Hf Hf O O O O O O O Hf O O O Hf Hf Hf O Hf Hf O O O Hf O O O Hf O O O Hf O Hf O Hf O O Pr O O O Pr O O Pr Pr Gd O O O Pr Pr O O O Gd", "tags": "11101010110011101010101001111111010100000111000000000001100111001111000111221212221211212222211111112212122121221211212111211122221221122111212211111111111111111111", "positions_angstrom": [[1.748, 6.87, 9.527], [8.092, 8.158, 9.758], [9.927, 1.997, 12.092], [5.884, 2.443, 5.428], [3.162, 0.682, 13.262], [0.564, 1.267, 5.343], [4.027, 7.909, 12.359], [8.22, 1.629, 8.228], [5.804, 5.874, 12.128], [2.314, 5.504, 10.136], [4.979, 0.571, 7.193], [3.121, 4.092, 7.611], [4.263, 0.845, 12.058], [0.232, 8.874, 9.751], [9.793, 6.758, 11.231], [8.508, 2.124, 5.188], [9.11, 9.15, 11.99], [9.2, 8.319, 5.805], [1.559, 8.345, 8.939], [8.0, 7.351, 5.199], [5.512, 0.71, 9.842], [5.835, 0.018, 8.446], [2.827, 8.273, 13.427], [1.862, 1.843, 8.705], [3.276, 1.653, 5.559], [4.363, 8.042, 8.861], [8.451, 1.889, 9.814], [3.25, 4.84, 9.016], [2.361, 9.769, 13.022], [9.893, 5.443, 10.26], [3.176, 5.618, 11.485], [9.05, 5.904, 8.946], [7.012, 6.582, 7.476], [4.513, 6.6, 11.573], [3.934, 6.487, 6.098], [3.055, 8.977, 9.211], [9.583, 1.3, 7.425], [5.411, 6.386, 5.404], [4.66, 1.943, 6.378], [0.157, 7.94, 5.156], [6.974, 6.236, 5.875], [2.208, 1.938, 13.264], [3.062, 1.672, 9.745], [9.802, 2.484, 10.594], [1.915, 0.639, 7.614], [9.534, 1.0, 5.821], [1.792, 3.168, 7.743], [2.84, 7.321, 5.239], [8.152, 7.243, 8.436], [7.395, 0.229, 8.04], [2.162, 9.77, 5.353], [4.149, 7.168, 7.539], [7.429, 4.682, 5.557], [3.195, 5.057, 6.323], [1.643, 8.293, 5.736], [5.047, 3.074, 10.767], [4.795, 7.05, 10.036], [9.048, 9.944, 5.554], [7.467, 2.858, 7.47], [6.972, 10.661, 14.824], [5.83, 3.323, 17.466], [4.419, 1.632, 10.647], [4.41, 3.12, 7.467], [1.981, 0.748, 5.968], [4.616, 4.063, 16.669], [0.523, 2.048, 9.638], [5.648, 8.942, 8.536], [7.166, 2.996, 13.059], [7.337, 3.072, 5.862], [9.196, 7.953, 7.408], [1.437, 8.235, 7.333], [9.467, 8.328, 10.69], [0.78, 7.15, 16.166], [0.969, 1.675, 16.149], [2.179, 1.117, 23.011], [0.427, 7.516, 23.435], [3.551, 2.979, 16.13], [2.183, 10.364, 21.427], [7.508, 9.04, 19.768], [5.68, 10.371, 21.423], [9.178, 1.118, 23.009], [5.68, 7.844, 21.624], [0.263, 2.487, 17.919], [5.679, 1.121, 23.008], [5.714, 8.119, 17.849], [8.864, 1.957, 14.952], [5.679, 2.594, 21.618], [8.596, 10.613, 16.067], [7.43, 8.958, 21.907], [7.43, 5.076, 23.38], [5.679, 6.37, 23.012], [0.431, 3.704, 21.909], [3.931, 5.075, 23.384], [1.259, 4.377, 17.324], [8.846, 10.677, 19.237], [10.214, 5.423, 16.396], [1.567, 7.272, 13.441], [9.682, 6.654, 18.181], [4.023, 8.949, 19.818], [3.813, 0.444, 14.745], [0.429, 5.074, 23.38], [9.18, 7.839, 21.614], [0.237, 1.103, 19.456], [7.432, 7.518, 23.434], [7.941, 8.189, 15.868], [7.43, 3.708, 21.906], [2.179, 7.836, 21.621], [9.55, 9.288, 17.789], [3.928, 8.956, 21.911], [0.855, 8.156, 18.089], [7.43, 10.326, 23.382], [0.428, 10.323, 23.378], [0.352, 3.979, 19.699], [2.18, 2.587, 21.619], [6.99, 1.138, 19.468], [4.305, 1.152, 19.606], [3.927, 7.516, 23.439], [8.813, 5.049, 19.276], [9.181, 2.59, 21.62], [0.684, 9.075, 19.837], [2.088, 6.681, 18.858], [2.206, 4.75, 19.065], [3.929, 3.707, 21.909], [7.838, 7.99, 17.84], [3.581, 7.998, 14.859], [2.182, 10.776, 19.422], [2.179, 6.367, 23.012], [5.679, 5.122, 21.425], [3.929, 2.267, 23.435], [3.931, 10.325, 23.384], [5.668, 2.632, 19.381], [7.428, 2.268, 23.433], [9.177, 10.367, 21.424], [4.024, 3.98, 19.801], [5.584, 10.079, 19.027], [9.18, 5.116, 21.423], [0.429, 2.265, 23.438], [9.717, 9.97, 14.553], [2.94, 1.135, 16.499], [2.265, 2.006, 18.337], [9.179, 6.37, 23.006], [7.383, 3.757, 19.847], [0.43, 8.953, 21.906], [2.182, 5.116, 21.428], [5.172, 4.835, 15.364], [7.352, 3.754, 15.258], [0.879, 4.762, 10.316], [8.744, 5.564, 15.078], [9.136, 4.063, 10.732], [4.957, 6.618, 19.372], [9.065, 1.408, 17.615], [1.988, 9.815, 17.64], [8.089, 0.739, 12.979], [2.698, 5.807, 15.245], [6.75, 4.111, 11.37], [7.255, 6.248, 18.866], [4.552, 10.669, 17.307], [9.157, 4.051, 17.528], [9.786, 7.807, 14.086], [5.463, 9.224, 15.73], [0.757, 4.658, 14.776], [7.2, 10.062, 17.527], [3.84, 5.22, 17.545], [0.412, 2.58, 14.189]]}, "notes_on_the_results": {"known_limit": "Where our DFT code holds a lanthanide's 4f shell in the core, it uses pslibrary's PAW files with an added f projector. That projector was set by agreement with VASP, so a repeat in VASP isn't wholly independent. "}, "run_times": ["melt and quench of 2 cells with the learned potential PET-MAD, 64 runs (164 atoms): 1,934 to 5,823 s each on 4 vCPUs (AMD EPYC, Intel Xeon).", "r²SCAN relaxation in VASP, 128 runs (164 atoms): 898 to 4,539 s each on 16 vCPUs (AMD EPYC, Intel Xeon).", "HSE06 single point in VASP, 4 runs (164 atoms): 1,324 to 2,390 s each on 16 vCPUs (AMD EPYC, Intel Xeon)."]}